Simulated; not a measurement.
{"formula": "BaFe2C2", "space_group": "I4/mmm", "property": "relaxed structure and formation energy", "method": {"name": "r²SCAN", "program": "dft", "known_error": "On magnetic metals in our tests, it missed measured formation enthalpies by 0.08 eV per atom and volumes by 2% on average. Its competing phases and elements may have used any of our builds. Put on one zero, their energies agreed within 0.13 meV per atom in nine of ten, but about one magnetic run in fifty ended in another state."}, "notes": ["A learned potential took the relaxation's first steps, and DFT finished it. No distortion of lower symmetry was looked for, except any that an order of spins or orbitals brings, so the crystal may be unstable against one.", "The hull is built from a list of measured and predicted phases of these elements, in the same method. Most of those were relaxed by a learned potential and then loosely by DFT, which in a few left the potential's cell as it was.", "In our tests the cohesive energies of 22 transition metals missed by 0.4 eV per atom on average, and a compound carries its elements' errors in proportion.", "The states at the Fermi level are averaged over about 0.1 eV.", "Our list of phases has no other structure of this formula, so none was compared.", "r²SCAN puts the magnetic metals Cr, Fe and Co too low in energy beside many of their compounds, so one that has been made can seem unstable, most of all where that element is among its competing phases. In our tests, the formation energies of CoSb, Co₂P, Zr₂Co, HfCo₂, FeGe, FeSi and Cr₃Si lay about 0.1 to 0.2 eV per atom above measured ones, but those of Pt's alloys with Cr or Fe (CrPt₃, FePt, FePt₃ and Fe₃Pt) lay about as far below.", "r²SCAN can give a metal moments that are too large, or that the real one lacks, and can choose the wrong order."], "values": {"formation_energy_eV_per_atom": 0.079, "energy_above_hull_meV_per_atom": 161, "cohesive_energy_eV_per_atom": 5.24, "band_gap_eV": 0.0, "states_at_fermi_level_per_eV_per_atom": 0.44, "unenhanced_sommerfeld_coefficient_mJ_per_K2_per_mol_of_atoms": 1.03, "density_g_per_cm3": 6.41, "volume_Å3_per_atom": 14.15, "magnetic_order": "antiferromagnetic", "kind_of_order_is_decided_in_this_method": true, "net_moment_μB_per_formula_unit": 0.0, "dimensions_of_bonding": 3, "is_polar": false, "nearest_neighbours_Å": {"Fe–C": 1.93, "Ba–C": 3.24}, "neighbours": {"Ba": "8 C at 3.24 Å and 8 Fe at 3.32 Å [2 more C at 3.58 Å]", "Fe": "4 C at 1.93 Å, 4 Fe at 2.51 Å and 4 Ba at 3.32 Å", "C": "4 Fe at 1.93 Å and 4 Ba at 3.24 Å"}, "shortest_distances_of_other_pairs_Å": {"Ba–Ba": 3.55}, "lowest_mixture_of_other_formulas": [{"formula": "Ba2C3", "space_group": "C2/m", "share_of_atoms": 0.444, "formation_energy_eV_per_atom": -0.136, "structure_is_from": "our own calculations"}, {"formula": "Fe", "share_of_atoms": 0.4}, {"formula": "BaC6", "space_group": "P6_3/mmc", "share_of_atoms": 0.156, "formation_energy_eV_per_atom": -0.142, "structure_is_from": "the Materials Project"}], "energy_above_that_mixture_meV_per_atom": 161}, "structure": {"cell": {"a": 3.548, "c": 11.241}, "sites": [["Ba", "2a", 0, 0, 0], ["Fe", "4d", 0, 0.5, 0.25], ["C", "4e", 0, 0, 0.3182]], "relaxed_in": "r²SCAN", "before_relaxation": {"source": "a calculated one, made by putting other elements into a structure from the Materials Project or the Crystallography Open Database and relaxing it with the learned potential PET-OMat", "space_group": "I4/mmm", "cell": {"a": 3.539, "c": 11.311}, "sites": [["Ba", "2a", 0, 0, 0], ["Fe", "4d", 0, 0.5, 0.25], ["C", "4e", 0, 0, 0.3146]]}}, "notes_on_the_results": {"notes": ["Through its 8 C, Ba shares faces with 4 Ba, edges with 4 Ba and 8 Fe, and corners with 16 Fe. Through its 4 C, Fe shares edges with 4 Ba and 4 Fe, and corners with 8 Ba and 4 Fe (Fe–C–Fe 133°).", "The formation energy is relative to bcc Ba, ferromagnetic bcc Fe and graphite."]}, "run_times": {"relaxation_and_ground_state": ["r²SCAN single point, 24 runs: from 3 s (5 atoms, 147 k-points, spin-polarised) to 29 s (10 atoms, 400 k-points, spin-polarised, light settings) on 4 vCPUs, summing to 5.0 min.", "r²SCAN single point, 9 runs (spin-polarised): from 5 s (10 atoms, 400 k-points, light settings) to 22 s (20 atoms, 392 k-points) on 16 vCPUs (AMD EPYC), summing to 1.9 min.", "r²SCAN relaxation, 6 runs (spin-polarised): from 14 s (5 atoms, 512 k-points, 8 steps) to 82 s (20 atoms, 144 k-points, 7 steps) on 4 vCPUs, summing to 4.1 min.", "r²SCAN single point with band energies (10 atoms, 588 k-points, bands at 156 k-points, spin-polarised): 25 s on 4 vCPUs (Intel Xeon 6975P-C).", "Together these used 68 vCPU-minutes."]}}